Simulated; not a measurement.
{"formula": "ZnIn2S4", "space_group": "P6_3mc", "property": "one free layer's structure and bands, and the energy to peel it off the crystal", "method": {"name": "r²SCAN+rVV10", "program": "dft", "known_error": "In our tests its exfoliation energies lay within the wide scatter of measurements for three crystals and 35% under the one measurement for a fourth, and of gapless layers only graphene has been compared, whose work function it put 0.3 eV too low."}, "notes": ["The layer is polar, so its work functions are for its lower face and then its upper one, by the heights in its structure.", "The layer's values leave out spin–orbit coupling.", "The layer was relaxed with about 14 Å of vacuum between its images, keeping its symmetry, and wasn't tested for distortions or unstable vibrations. Its cell is converged to about 0.3% by its stress, with any steps made between relaxations in fixed cells.", "The space group and the ground state are the bulk crystal's, as are the sizes of the errors in the later notes, though their warnings about the method hold for the layer too.", "The remaining notes are on the crystal's structure and ground state.", "A real form can lie above another if it is made at high pressure or temperature. DFT can also misrank two forms, as r²SCAN puts rutile above anatase, and hcp Co above bcc."], "caution": "Some of these results are doubtful; see the notes after them.", "structure": {"free_layer": {"layer_group_in_its_standard_setting": "p3m1", "cell": {"a": 3.875, "b": 3.875, "gamma": 120.0}, "columns": ["element", "x", "y", "height_Å"], "atoms": [["Zn", 0.0, 0.0, -4.469], ["In", 0.6667, 0.3333, -0.414], ["In", 0.3333, 0.6667, 3.588], ["S", 0.6667, 0.3333, -4.721], ["S", 0.0, 0.0, -1.613], ["S", 0.3333, 0.6667, 1.194], ["S", 0.0, 0.0, 4.721]], "relaxed_in": "r²SCAN+rVV10"}, "bulk_crystal": {"cell": {"a": 3.875, "c": 24.458}, "sites": [["Zn", "2a", 0, 0, 0], ["In", "2b", "1/3", "2/3", 0.1562], ["In", "2b", "1/3", "2/3", 0.8187], ["S", "2a", 0, 0, 0.1051], ["S", "2a", 0, 0, 0.3619], ["S", "2b", "1/3", "2/3", 0.7189], ["S", "2b", "1/3", "2/3", 0.9791]], "relaxed_in": "r²SCAN+rVV10", "starting_structure": "a measured one from the Crystallography Open Database"}}, "values": {"exfoliation_energy_meV_per_Å2": 34.0, "exfoliation_energy_meV_per_atom": 63, "exfoliation_energy_from_a_better_stacking_meV_per_Å2": 34.8, "layer_band_gap_eV": 0.0, "layer_states_at_fermi_level_per_eV_per_atom": 0.07, "layer_band_overlap_eV": 0.03, "layer_work_function_eV": [6.68, 4.0], "layer_step_in_vacuum_level_eV": 2.68, "layer_magnetic_order": "none", "layer_thickness_between_outermost_nuclei_Å": 9.44, "layer_strain_when_freed_percent": 0.0, "layer_spacing_in_the_crystal_Å": 12.23, "shortest_contact_between_layers_Å": 3.38}, "ground_state": {"method": "r²SCAN+rVV10", "program": "dft", "energy_above_hull_meV_per_atom": 79, "magnetic_order": "none"}, "notes_on_the_results": {"notes": ["By an estimate from runs of rigid layers, the crystal would gain 0.7 meV/Å² by sliding its layers to another stacking.", "The layer's bands overlap only slightly, and the method makes gaps too narrow, so the real layer may have one.", "The shortest contact between the crystal's layers is Zn–S, which may be partly a chemical bond, unlike those in the van der Waals crystals of our tests.", "The remaining notes are on the crystal's structure and ground state.", "The crystal's relaxation moved far from the starting structure.", "The crystal lies 79 meV per atom above another structure of this formula, one from the Materials Project in space group Fd-3m.", "At its size, the gap in r²SCAN+rVV10 is typically 20 to 40% too narrow, by our tests, and can be under half the real one."]}, "run_times": {"this_property": ["r²SCAN+rVV10 single point, 8 runs: from 7 s (7 atoms, 64 k-points, cell with vacuum) to 54 s (14 atoms, 128 k-points) on 4 vCPUs, summing to 3.3 min.", "r²SCAN+rVV10 relaxation in a fixed cell (7 atoms, 64 k-points, cell with vacuum, 7 steps): 13 s on 4 vCPUs (Intel Xeon 6975P-C).", "r²SCAN+rVV10 relaxation in a fixed cell (7 atoms, 64 k-points, cell with vacuum, 4 steps): 3 s on one H100 GPU.", "r²SCAN+rVV10 single point with band energies, 2 runs (7 atoms, 196 k-points, cell with vacuum): 9 s (bands at 121 k-points) and 18 s (bands at 338 k-points) on 16 vCPUs.", "r²SCAN+rVV10 single point with band energies, 2 runs (7 atoms, 196 k-points, cell with vacuum): 19 s (bands at 72 k-points) and 49 s (bands at 63 k-points) on 4 vCPUs (Intel Xeon).", "Together these used 26 vCPU-minutes and 3 s of an H100."]}}